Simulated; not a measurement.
{"formula": "SrPbO3", "space_group": "Pnma", "property": "relaxed structure and ground state", "method": {"name": "PBE+D3", "program": "dft", "in_general": "The crystal is relaxed with density functional theory in a plane-wave PAW code, using PBE+D3, with spin. That is PBE, a GGA functional, with the D3(BJ) correction for dispersion forces. DFT starts from a learned potential's guess (PET-MAD or PET-OMat) where that lies near the starting structure, and from the starting structure too where the guess goes far. A few collinear magnetic orders are tried wherever a moment survives, and the relaxation keeps the starting symmetry unless such an order lowers it. All this is at 0 K, for perfectly ordered crystals, without zero-point energy, spin–orbit coupling or a Hubbard U."}, "values": {"volume_Å3_per_atom": 15.0, "density_g_per_cm3": 7.59, "formation_energy_eV_per_atom": -1.811, "band_gap_eV": 0.87, "least_direct_gap_eV": 0.88, "magnetic_order": "none"}, "structure": {"cell": {"a": 6.06, "b": 8.394, "c": 5.897}, "sites": [["Sr", "4c", 0.052, 0.25, 0.4862], ["Pb", "4a", 0, 0, 0], ["O", "4c", 0.4588, 0.25, 0.6039], ["O", "8d", 0.2025, 0.5544, 0.6988]], "relaxed_in": "PBE+D3", "starting_structure": "a measured one from the Crystallography Open Database", "before_relaxation": {"space_group": "Pnma", "cell": {"a": 5.964, "b": 8.32, "c": 5.86}, "sites": [["Sr", "4c", 0.0453, 0.25, 0.4879], ["Pb", "4a", 0, 0, 0], ["O", "4c", 0.4654, 0.25, 0.6129], ["O", "8d", 0.204, 0.553, 0.7046]]}}, "measured": ["Measured at an unlisted temperature: a = 5.964 Å, b = 8.320 Å and c = 5.860 Å (Zeitschrift für Naturforschung B 30, 277, 1975; COD 2002889). The relaxed volume is 3.2% larger. In the measured cell, the relaxed fractional coordinates put every atom within 0.07 Å of its measured place."], "notes_on_the_results": {"notes": ["Relaxed SrPbO₃: space group Pnma, 20 atoms in the primitive cell, 15.00 Å³ per atom, 7.59 g/cm³", "Neighbours: Sr has 8 O at 2.48 to 2.99 Å [1 more O at 3.53 Å]. Pb has 6 O (4 at 2.20 and 2 at 2.21 Å) [PbO₆ octahedron]. O1 has 2 Pb at 2.20 Å (145° apart) and 2 Sr at 2.48 and 2.56 Å. O2 has 2 Pb at 2.20 and 2.21 Å (147° apart) and 3 Sr (1 at 2.50, 1 at 2.79 and 1 at 2.99 Å). The shortest Sr–Pb distance is 3.43 Å.", "Formation energy: −1.811 eV per atom, from fcc Sr (space group Fm-3m), fcc Pb (space group Fm-3m) and O₂ molecules.", "Magnetism: no moments survive from a start with parallel spins.", "Band gap (PBE+D3): 0.87 eV, indirect, from the zone-boundary point k = (0.5, 0, 0.5) to Γ. The least direct gap is 0.88 eV, at Γ. Here k is in the reciprocal axes of the conventional cell."]}, "run_times": {"this_calculation": ["PBE+D3 single point, 2 runs (20 atoms): 14 s (36 k-points, spin-polarised) and 19 s (144 k-points) on 4 vCPUs (Intel Xeon).", "PBE+D3 relaxation (20 atoms, 72 k-points, 5 steps): 10 s on 16 vCPUs (AMD EPYC).", "PBE+D3 single point with band energies (20 atoms, 72 k-points, bands at 107 k-points): 11 s on 16 vCPUs (AMD EPYC).", "PBE+D3 single point with band energies, 2 runs (20 atoms, 72 k-points): 13 s (bands at 7 k-points) and 16 s (bands at 25 k-points) on 4 vCPUs (Intel Xeon).", "s-dftd3, D3 dispersion energies at several volumes (20 atoms): 1 s on 4 vCPUs (AMD EPYC).", "Together these used 9.8 vCPU-minutes."]}}